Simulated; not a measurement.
{"formula": "CsHg5Cl11", "space_group": "C2/m", "property": "electronic permittivity and Born charges", "method": {"name": "HSE06 perturbation theory, with the ions held, on the structure from r²SCAN+rVV10", "program": "dft", "known_error": "In our tests of HSE06 on 19 crystals without moments, the electronic permittivity was typically 2% from the measured one, and at worst 35% too low."}, "notes": ["The indices and the reflectance, at normal incidence, hold well below the gap and above the vibrations, and the polarisability is by Clausius and Mossotti's relation. A single permittivity is a mean over directions, and the single index and the reflectance follow from the mean electronic permittivity. The principal indices are listed lowest first, and the birefringence is their spread.", "Tensors have x along a and y in the plane of a and b, and a Born tensor is that of the atom at its site's listed position, with a row for each direction of the field. An element's sites are numbered in the structure's order.", "The structure's stability wasn't tested in HSE06.", "The values leave out spin–orbit coupling.", "The remaining notes are on the crystal's structure and ground state.", "The gap of a halide in r²SCAN+rVV10 is typically 25 to 35% too narrow, by our tests."], "values": {"electronic_permittivity": 3.33, "refractive_index": 1.82, "principal_refractive_indices": [1.765, 1.766, 1.935], "birefringence": 0.169, "reflectance_below_the_gap": 0.085, "electronic_polarisability_Å3_per_formula_unit": 49.1, "electronic_permittivity_tensor": [[3.14, 0, 0.11], [0, 3.12, 0], [0.11, 0, 3.72]], "born_charges_e": [{"site": "Cs", "mean": 1.36, "tensor": [[1.33, 0, -0.13], [0, 1.26, 0], [-0.26, 0, 1.5]]}, {"site": "Hg1", "mean": 1.94, "tensor": [[2.13, 0, 0.41], [0, 1.51, 0], [0.59, 0, 2.17]]}, {"site": "Hg2", "mean": 2.07, "tensor": [[1.93, 0.15, 0.1], [0.25, 1.98, -0.02], [0.13, -0.12, 2.31]]}, {"site": "Cl1", "mean": -1.56, "tensor": [[-1.36, 0, -0.25], [0, -2.07, 0], [-0.24, 0, -1.23]]}, {"site": "Cl2", "mean": -0.96, "tensor": [[-0.84, 0, -0.24], [0, -0.85, 0], [-0.3, 0, -1.19]]}, {"site": "Cl3", "mean": -1.04, "tensor": [[-1.18, -0.35, 0.04], [-0.35, -0.8, 0.22], [0, 0.18, -1.15]]}, {"site": "Cl4", "mean": -0.99, "tensor": [[-0.85, 0.17, -0.02], [0.19, -0.94, -0.07], [0, -0.04, -1.17]]}]}, "structure": {"cell": {"a": 11.666, "b": 13.979, "c": 6.624, "beta": 119.34}, "sites": [["Cs", "2a", 0, 0, 0], ["Hg", "2b", 0, 0.5, 0], ["Hg", "8j", 0.186, 0.1706, 0.6863], ["Cl", "2c", 0, 0, 0.5], ["Cl", "4i", 0.3476, 0, 0.6072], ["Cl", "8j", 0.0768, 0.2247, 0.3022], ["Cl", "8j", 0.204, 0.3757, 0.9256]], "relaxed_in": "r²SCAN+rVV10", "starting_structure": "a measured one from the Crystallography Open Database"}, "ground_state": {"method": "r²SCAN+rVV10", "program": "dft", "energy_above_hull_meV_per_atom": 0, "magnetic_order": "none"}, "notes_on_the_results": {"notes": ["Light that passes straight through the layers has indices of 1.765 and 1.935, which differ by 0.169."]}, "run_times": {"this_property": ["HSE06 single point (17 atoms, 12 k-points): 21 s on 16 vCPUs (AMD EPYC).", "HSE06 DFPT permittivity and Born charges with their ground state (17 atoms, 12 k-points, further k-points of its own for the field's response): 1.8 min on 32 vCPUs (Intel Xeon).", "Together these used 62 vCPU-minutes."]}}